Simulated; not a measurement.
{"formula": "W3MoTe2Se2S4", "space_group": "P3m1", "property": "optical response and colour of a metal", "method": {"name": "r²SCAN+rVV10", "program": "dft", "known_error": "In our tests on 21 metals, its reflectance near 633 nm missed the measured one by 4 percentage points in the median, but by 19 to 28 in copper, TiN and AuAl₂, and in an earlier test by 38 in VN."}, "notes": ["The spectrum is that of independent particles, without local fields or spin–orbit coupling. The free electrons' damping isn't calculated, but taken as 0.1 eV. The transitions between bands are smeared by 0.1 eV, and their lifetimes, which would smooth peaks and dips, are left out.", "A reflectance is a flat surface's at normal incidence, and the colour is that of its mirror reflection in daylight. They and ε are means over polarisations. The film is free-standing and has that mean ε, and the sunlight is AM1.5G. The sphere is far smaller than the wavelength, and a value for a range is a mean over photon energy.", "Local fields would change ε most for light polarised perpendicular to its layers."], "caution": "Some of these results are doubtful; see the notes after them.", "structure": {"cell": {"a": 3.287, "c": 26.198}, "sites": [["W", "1a", 0, 0, 0], ["W", "1a", 0, 0, 0.4906], ["W", "1b", "1/3", "2/3", 0.7336], ["Mo", "1b", "1/3", "2/3", 0.2562], ["Te", "1b", "1/3", "2/3", 0.0728], ["Te", "1b", "1/3", "2/3", 0.9272], ["Se", "1a", 0, 0, 0.6699], ["Se", "1a", 0, 0, 0.7974], ["S", "1a", 0, 0, 0.1981], ["S", "1a", 0, 0, 0.3142], ["S", "1b", "1/3", "2/3", 0.4324], ["S", "1b", "1/3", "2/3", 0.5488]], "relaxed_in": "r²SCAN+rVV10", "starting_structure": "a calculated one from the Alexandria database"}, "values": {"unscreened_plasma_energy_of_free_electrons_eV": null, "polarisation_of_plasmon_and_onset": "none, as they are those of the mean ε", "lowest_plasmon_eV": null, "interband_onset_eV": 1.0, "reflectance_percent": {"450 nm": 44, "550 nm": 41, "633 nm": 39, "650 nm": 39}, "permittivity_at_633_nm": {"ε1": 17, "ε2": 7.8}, "interband_ε2": {"0.5 eV": 0.02, "0.75 eV": 0.08, "1 eV": 0.96, "1.25 eV": 2.0, "1.5 eV": 3.7, "2 eV": 7.8, "3 eV": 14, "5 eV": 13}, "colour_CIELAB": {"L*": 70, "a*": 0, "b*": -4, "C*": 4}, "sunlight_absorbed_by_an_opaque_piece_percent": 61, "daylight_through_a_10_nm_film_percent": 34, "width_of_hyperbolic_range_eV": 0.0, "absorption_of_a_small_sphere_in_water_um2_per_um3": {"400 to 700 nm": 5.4, "700 to 1350 nm": 0.82}, "mean_interband_ε2_from_800_to_2500_nm": 1.3}, "ground_state": {"method": "r²SCAN+rVV10", "program": "dft", "energy_above_hull_meV_per_atom": 95, "magnetic_order": "none"}, "notes_on_the_results": {"notes": ["In this method it is a semimetal, whose few free carriers depend on how the Fermi level is smeared. Their plasma energy comes out about 0.5 eV (0.7 across c and 0.0 along c), which is too rough to count as a value, and the plasmon gets none either.", "Up to 8 eV, the mean ε₂ of the transitions between bands has local peaks of 16 at 2.8 eV and 14 at 4.6 eV. It first reaches 1 at 1.00 eV.", "At 633 nm, by axis, ε is 19 + 11i across c and 12 + 2.2i along c. Depending on the polarisation, it reflects 43% across c and 31% along c, a contrast of 12 points.", "The absorption of a small sphere of it in water has no strong, clear peak between 0.5 and 5 eV, but rises to 31 μm² per μm³ by 5 eV. The sphere's plasmon needs ε₁ near −3.5 and a small ε₂.", "From 6.76 eV to 7.91 eV, ε₁ is negative for one polarisation and positive for another, and that is the widest of several such stretches. But to count as hyperbolic it has to be larger in size than ε₂ in both, and no such range is 0.05 eV wide. Within that stretch it comes nearest at 7.36 eV, where ε is −2.5 + 4.9i across c and 2.2 + 8.2i along c.", "The remaining notes are on the crystal's structure and ground state.", "Another structure of this formula, one from the Materials Project in space group P3m1 too but with its atoms arranged differently, lies 35 meV per atom below the crystal.", "The ground state's bands, in r²SCAN+rVV10, touch or overlap only slightly, and that functional can close a real gap.", "Spin–orbit coupling takes the ground state's density of states at the Fermi level from 0.06 to 0.08 per eV per atom."]}, "run_times": {"this_property": ["r²SCAN+rVV10 single point with independent-particle optics (12 atoms, 338 k-points, 163 bands, k·p interpolation between the k-points): 44 s on 16 vCPUs (Intel Xeon)."]}}